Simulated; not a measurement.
{"formula": "Pd8PtIn2", "space_group": "C2/m", "property": "plasma frequency and Fermi velocity", "method": {"name": "r²SCAN", "program": "The DFT code and BoltzTraP2 26.3.1", "known_error": "In our tests on 28 metals, its plasma frequencies missed the measured ones by 13% in the median and were mostly too high, most of all in the magnets Fe and FeSn, at 1.7 and 2.6 times the measured."}, "notes": ["BoltzTraP2 interpolated the bands from 16682 irreducible k-points. The sums over the Fermi surface are at 300 K, without spin–orbit coupling. The plasma frequency is Drude's, unscreened. All electrons are taken to have one mean free path λ, which isn't calculated. Correlations that make electrons heavier are left out."], "structure": {"cell": {"a": 14.145, "b": 4.053, "c": 6.34, "beta": 107.4}, "sites": [["Pd", "4i", 0.0937, 0, 0.4514], ["Pd", "4i", 0.1752, 0, 0.9103], ["Pd", "4i", 0.3582, 0, 0.8097], ["Pd", "4i", 0.4603, 0, 0.2695], ["Pt", "2a", 0, 0, 0], ["In", "4i", 0.2803, 0, 0.343]], "relaxed_in": "r²SCAN", "starting_structure": "a calculated one from the Alexandria database"}, "values": {"plasma_frequency_eV": 4.01, "rms_fermi_velocity_1e5_m_per_s": 3.86, "resistivity_times_mean_free_path_1e-16_ohm_m2": 13.6, "lowest_plasma_frequency_eV": 3.43, "highest_plasma_frequency_eV": 4.3, "resistivity_times_mean_free_path_along_best_axis_1e-16_ohm_m2": 11.5, "resistivity_times_mean_free_path_along_worst_axis_1e-16_ohm_m2": 18.4}, "ground_state": {"method": "r²SCAN", "program": "dft", "energy_above_hull_meV_per_atom": 50, "magnetic_order": "none"}, "notes_on_the_results": {"notes": ["The plasma frequency is 4.30 eV at 26° from the normal to the ab plane, 4.24 along b and 3.43 at 5° from [10−1], with a root mean square of 4.01. On their own k-mesh, these sums have 0.65 states per eV and atom at the Fermi level.", "The resistivity times λ is 11.5 × 10⁻¹⁶ Ω m² along b, 12.7 at 17° from the normal to the ab plane and 18.4 at 17° from a, with a harmonic mean of 13.6."]}, "run_times": {"this_property": ["r²SCAN single point with band energies, 41 runs (11 atoms, 270 k-points): from 8 s (bands at 121 k-points) to 80 s (bands at 878 k-points) on 16 vCPUs, summing to 20 min.", "BoltzTraP2, band interpolation and Boltzmann transport, 4 runs (11 atoms, 8 bands): from 8 s (348 irreducible k-points) to 56 s (2,691 irreducible k-points) on 4 vCPUs (Intel Xeon), summing to 88 s.", "BoltzTraP2, band interpolation and Boltzmann transport, 2 runs (11 atoms, 8 bands): 2.1 min (7,352 irreducible k-points) and 23 min (16,682 irreducible k-points) on 32 vCPUs.", "Together these used 19 vCPU-hours."]}}